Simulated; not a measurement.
{"formula": "PbCuAsO4", "space_group": "P-1", "property": "phonon spectrum", "method": {"name": "harmonic phonons by finite displacements in r²SCAN", "program": "The DFT code for the forces and phonopy 4.13 for the interpolation, with our own scripts for the force constants and sums", "known_error": "In our tests of r²SCAN on insulators without moments, the highest optical frequency at Γ, without any longitudinal shift, was typically 1.3% from the measured one (91 crystals) and the entropy at 298 K 1.2% (62), with nine in ten within about 6 and 4%, but one soft polar mode was 30% too low."}, "notes": ["The force constants are from frozen waves at 8 distinct wavevectors, on a superlattice that is at least 9 Å across.", "The LO–TO splitting is from Born charges and ε∞ found by perturbation theory with r²SCAN.", "The optical frequencies at Γ are without the shift of the longitudinal modes.", "The sums over the modes are given whether or not the crystal survives to each temperature, and leave out anharmonicity and thermal expansion.", "An instability between the calculated wavevectors could be missed, as could a weak one to a uniform strain.", "The Debye temperature is that of a Debye spectrum with the same mean frequency, and can lie far from the usual one, which rests on the sound waves.", "The dispersion's lines are in the reciprocal axes of the conventional cell, and run from Γ up to the wave that doubles the primitive cell. A point with * is interpolated, which is least sure for the lowest branches, and can make a real mode imaginary. At ζ = 0 the longitudinal modes have their shift for that direction. On a superlattice under 10 Å across, a low mode with * can be off by half or more, as one was in our test of HfVGe. Here the interpolation may well make the lowest modes too soft.", "Wavevectors q are in the reciprocal axes of the conventional cell.", "The vibrations are calculated without spin–orbit coupling, which can shift them with such heavy atoms.", "The remaining notes are on the crystal's structure and ground state.", "r²SCAN binds monovalent Cu in oxides too weakly against divalent Cu and the metal, by about 0.1 eV for each Cu atom in our test against measurement. So it makes Cu₂O unstable against CuO and Cu, though the real one is stable.", "r²SCAN puts Cu's and Ag's filled d levels too high, so such a compound's gap is typically 0.8 to 1.5 eV too narrow, and can close.", "With spin–orbit coupling a gap in r²SCAN is usually too narrow, so it needn't be nearer the real one than the gap without."], "caution": "Some of these results are doubtful; see the notes after them.", "structure": {"cell": {"a": 4.865, "b": 5.847, "c": 7.996, "alpha": 78.23, "beta": 74.97, "gamma": 84.06}, "sites": [["Pb", "2i", 0.0645, 0.2917, 0.3203], ["Cu", "2i", 0.377, 0.809, 0.9945], ["As", "2i", 0.4231, 0.2007, 0.6853], ["O", "2i", 0.2249, 0.3727, 0.5604], ["O", "2i", 0.2354, 0.9664, 0.8088], ["O", "2i", 0.2702, 0.9059, 0.4368], ["O", "2i", 0.4907, 0.3672, 0.8213]], "relaxed_in": "r²SCAN", "starting_structure": "a calculated one from the Materials Project"}, "values": {"has_imaginary_modes": false, "highest_frequency_cm-1": 867, "optical_frequencies_at_gamma_cm-1": [50, 61, 67, 71, 74, 90, 108, 110, 129, 132, 132, 141, 143, 158, 169, 178, 214, 231, 257, 295, 316, 318, 330, 353, 388, 403, 437, 497, 520, 567, 569, 761, 762, 764, 780, 787, 796, 816, 821], "highest_longitudinal_frequency_at_gamma_cm-1": 867, "frequencies_at_zone_boundary_cm-1": {"q = (0, 0, 1/2)": [17, 22, 53, 53, 58, 67, 71, 80, 82, 92, 112, 132, 133, 135, 136, 151, 161, 165, 195, 209, 226, 264, 297, 314, 319, 325, 360, 383, 405, 466, 502, 520, 566, 574, 758, 764, 780, 789, 789, 797, 822, 847], "q = (1/2, 0, 1/2)": [28, 48, 54, 70, 70, 75, 78, 86, 88, 101, 105, 123, 137, 144, 147, 157, 162, 182, 203, 220, 236, 255, 273, 309, 329, 341, 376, 385, 396, 419, 501, 530, 567, 571, 762, 766, 772, 772, 789, 812, 814, 858], "q = (0, 1/2, 0)": [34, 45, 51, 58, 63, 69, 80, 86, 100, 109, 116, 123, 134, 138, 149, 150, 162, 187, 210, 219, 224, 263, 305, 314, 322, 324, 366, 382, 412, 425, 513, 522, 566, 584, 759, 763, 776, 776, 802, 809, 818, 835], "q = (0, 1/2, 1/2)": [39, 40, 55, 56, 64, 70, 71, 85, 86, 110, 117, 130, 132, 139, 147, 153, 176, 179, 210, 218, 236, 254, 302, 304, 326, 331, 372, 383, 401, 421, 519, 523, 565, 578, 761, 764, 774, 774, 796, 815, 821, 840], "q = (1/2, 0, 0)": [43, 46, 56, 59, 74, 76, 79, 90, 95, 97, 111, 114, 132, 141, 144, 163, 173, 175, 207, 216, 238, 244, 288, 307, 328, 338, 371, 385, 398, 418, 498, 529, 571, 571, 759, 760, 774, 783, 788, 812, 816, 850], "q = (1/2, 1/2, 1/2)": [43, 47, 51, 57, 61, 64, 72, 84, 92, 99, 109, 114, 131, 137, 137, 158, 161, 175, 194, 202, 230, 241, 286, 302, 339, 344, 371, 380, 406, 416, 500, 528, 567, 570, 759, 765, 772, 780, 785, 807, 814, 837], "q = (1/2, 1/2, 0)": [49, 52, 53, 58, 58, 63, 70, 81, 85, 100, 109, 122, 132, 140, 144, 160, 164, 174, 197, 198, 222, 252, 286, 295, 334, 339, 359, 390, 409, 417, 503, 524, 568, 569, 759, 770, 770, 778, 784, 807, 816, 836]}, "dispersion_cm-1": {"(ζ, 0, 0)": {"ζ = 0": [0, 0, 0, 50, 61, 71, 74, 78, 90, 108, 110, 129, 132, 136, 143, 156, 169, 178, 181, 214, 231, 258, 295, 319, 320, 330, 363, 388, 403, 438, 499, 520, 569, 576, 762, 762, 771, 787, 796, 812, 821, 843], "ζ = 1/4*": [23, 33, 44, 58, 60, 74, 79, 89, 90, 99, 111, 124, 133, 137, 143, 161, 171, 179, 190, 220, 233, 251, 291, 312, 323, 335, 367, 387, 398, 430, 498, 525, 570, 574, 760, 762, 771, 785, 791, 812, 819, 847], "ζ = 1/2": [43, 46, 56, 59, 74, 76, 79, 90, 95, 97, 111, 114, 132, 141, 144, 163, 173, 175, 207, 216, 238, 244, 288, 307, 328, 338, 371, 385, 398, 418, 498, 529, 571, 571, 759, 760, 774, 783, 788, 812, 816, 850]}, "(0, ζ, 0)": {"ζ = 0": [0, 0, 0, 50, 65, 71, 74, 81, 90, 108, 110, 129, 132, 133, 143, 152, 162, 178, 185, 214, 231, 260, 295, 319, 323, 330, 369, 388, 403, 448, 516, 520, 569, 577, 762, 763, 765, 787, 796, 804, 821, 832], "ζ = 1/4*": [20, 27, 44, 55, 65, 71, 78, 81, 99, 106, 110, 125, 133, 138, 146, 153, 160, 182, 194, 216, 233, 261, 300, 317, 321, 328, 366, 393, 399, 439, 515, 521, 567, 581, 759, 763, 770, 783, 800, 806, 819, 834], "ζ = 1/2": [34, 45, 51, 58, 63, 69, 80, 86, 100, 109, 116, 123, 134, 138, 149, 150, 162, 187, 210, 219, 224, 263, 305, 314, 322, 324, 366, 382, 412, 425, 513, 522, 566, 584, 759, 763, 776, 776, 802, 809, 818, 835]}, "(0, 0, ζ)": {"ζ = 0": [0, 0, 0, 50, 61, 67, 71, 74, 90, 110, 115, 129, 132, 133, 143, 146, 158, 174, 178, 214, 231, 258, 298, 316, 319, 330, 361, 388, 403, 461, 499, 520, 569, 573, 761, 762, 780, 787, 792, 796, 821, 847], "ζ = 1/4*": [11, 15, 36, 52, 59, 67, 71, 77, 87, 101, 112, 131, 132, 135, 138, 152, 159, 167, 188, 212, 229, 261, 297, 315, 320, 327, 360, 386, 404, 464, 500, 520, 568, 574, 759, 764, 780, 787, 791, 797, 822, 847], "ζ = 1/2": [17, 22, 53, 53, 58, 67, 71, 80, 82, 92, 112, 132, 133, 135, 136, 151, 161, 165, 195, 209, 226, 264, 297, 314, 319, 325, 360, 383, 405, 466, 502, 520, 566, 574, 758, 764, 780, 789, 789, 797, 822, 847]}}, "density_of_states": {"bin_width_cm-1": 50, "percent_of_modes": [5, 17, 14, 9, 6, 4, 7, 5, 4, 1, 4, 5, 0, 0, 0, 12, 7, 0]}, "mean_frequency_cm-1": 335, "mean_frequency_by_element_cm-1": {"Pb": 77, "Cu": 162, "As": 318, "O": 447}, "debye_temperature_of_the_mean_frequency_K": 642, "widest_gap_cm-1": 168, "branch_groups": [{"branches": 22, "range_cm-1": [0, 264], "kinetic_energy_percent": {"O": 33, "Pb": 27, "Cu": 24, "As": 16}}, {"branches": 4, "range_cm-1": [273, 346], "kinetic_energy_percent": {"O": 78, "As": 17}}, {"branches": 4, "range_cm-1": [353, 466], "kinetic_energy_percent": {"O": 87, "As": 11}}, {"branches": 2, "range_cm-1": [496, 534], "kinetic_energy_percent": {"O": 92}}, {"branches": 2, "range_cm-1": [563, 589], "kinetic_energy_percent": {"O": 70, "Cu": 23}}, {"branches": 8, "range_cm-1": [757, 867], "kinetic_energy_percent": {"O": 85, "As": 14}}], "zero_point_energy_meV_per_atom": 62.3, "vibrational_free_energy_meV_per_atom": {"50 K": 62, "100 K": 58, "200 K": 43, "298 K": 20, "600 K": -87, "1000 K": -284}, "vibrational_entropy_J_per_K_mol_atoms": {"50 K": 3.9, "100 K": 9.6, "200 K": 19.0, "298 K": 26.1, "600 K": 41.0, "1000 K": 53.1}, "isochoric_heat_capacity_J_per_K_mol_atoms": {"50 K": 6.0, "100 K": 10.8, "200 K": 16.2, "298 K": 19.3, "600 K": 23.0, "1000 K": 24.2}, "isochoric_specific_heat_at_298_K_J_per_g_K": 0.33, "mean_on_site_force_constant_N_per_m": {"Pb": 100, "Cu": 179, "As": 732, "O": 248}, "rms_displacement_along_one_axis_at_298_K_Å": null, "rms_displacement_along_one_axis_at_0_K_Å": null, "rms_displacement_by_axis_at_298_K_Å": null}, "ground_state": {"method": "r²SCAN", "program": "dft", "energy_above_hull_meV_per_atom": 5, "magnetic_order": "none"}, "notes_on_the_results": {"notes": ["No mode is imaginary at the wavevectors that were calculated. Between them the interpolation dips to 15i cm⁻¹ in a few modes, which is probably its own error. Calculated directly at q = (−1/6, 1/6, 1/6), where it gave 13i, the lowest mode is 21 cm⁻¹.", "The zone's boundary is listed only where a wave doubles the cell. The softest mode there has 66% of its kinetic energy on Pb, 18% on As and 15% on O.", "The displacements are unsettled and may be far off, and the sums at 50 to 200 K are less sure than the rest, since they rest on the longest waves, which the interpolation makes too soft."]}, "run_times": {"this_property": ["r²SCAN single point, 212 runs: from 7 s (14 atoms, 128 k-points) to 93 s (84 atoms, 24 k-points) on 16 vCPUs (AMD EPYC), summing to 99 min.", "r²SCAN DFPT permittivity and Born charges with their ground state (14 atoms, 72 k-points, further k-points of its own for the field's response): 4 s on one H100 GPU.", "phonopy, phonon spectrum and thermal properties from given force constants (14 atoms): 6 s on 4 vCPUs (AMD EPYC).", "phonopy, phonon density of states from given force constants (14 atoms): 3 s on 4 vCPUs (AMD EPYC).", "phonopy, phonon dispersion from given force constants (14 atoms): 1 s on 4 vCPUs (AMD EPYC).", "Together these used 26 vCPU-hours and 4 s of an H100."]}}